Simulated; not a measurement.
{"formula": "La5Y3O12", "space_group": "I2_12_12_1", "property": "large polarons", "method": {"name": "r²SCAN, by Fröhlich's model and Feynman's solution of it, from the band masses, the Born charges and the vibrations at Γ", "program": "dft", "known_error": "In our tests on six simple semiconductors and halides, the electrons' coupling lay within 20% of the value that follows from measurements in five (listed by Devreese, arXiv:cond-mat/0004497) and was half of it in CuCl (whose measured phonon we took from memory), and holes, edges of d or f bands and compounds of Pb, Bi or Po weren't tested."}, "notes": ["Masses are in electron masses, at the polar phonons' energy from each band edge, and α is the Fröhlich coupling. The model leaves out short-range forces, which can trap a carrier whatever its α.", "Here k is in the reciprocal vectors of the cell that is given.", "The remaining notes are on the crystal's structure and ground state.", "The gap in r²SCAN is typically 20 to 30% too narrow, by our tests."], "caution": "Some of these results are doubtful; see the notes after them.", "values": {"electron_frohlich_coupling": 2.23, "electron_polaron_binding_meV": 154, "electron_polaron_mass_m_e": 1.1, "hole_frohlich_coupling": 3.75, "hole_polaron_binding_meV": 264, "hole_polaron_mass_m_e": 6.2, "mean_longitudinal_polar_phonon_meV": 67}, "structure": {"cell": {"a": 11.066, "b": 11.075, "c": 11.144}, "sites": [["La", "4a", 0.2182, 0, 0.25], ["La", "4a", 0.7222, 0, 0.25], ["La", "4b", 0.25, 0.7813, 0], ["La", "4c", 0, 0.25, 0.2144], ["La", "4c", 0, 0.25, 0.7217], ["Y", "4b", 0.25, 0.2848, 0], ["Y", "8d", 0.0003, 0.0039, 0.9976], ["O", "8d", 0.0932, 0.1317, 0.3735], ["O", "8d", 0.1038, 0.3591, 0.8761], ["O", "8d", 0.126, 0.0945, 0.6355], ["O", "8d", 0.1281, 0.4026, 0.1291], ["O", "8d", 0.1346, 0.3746, 0.5964], ["O", "8d", 0.14, 0.1333, 0.0901]], "relaxed_in": "r²SCAN", "starting_structure": "a guess, made by putting other elements into another crystal's structure, and relaxing or resizing it with learned potentials"}, "ground_state": {"method": "r²SCAN", "program": "dft", "energy_above_hull_meV_per_atom": 28, "magnetic_order": "none"}, "notes_on_the_results": {"notes": ["ε∞ is 3.93 and ε₀ is 15.9, and 1/ε∞ − 1/ε₀, as a mean over directions, is 0.191. The longitudinal polar modes that screen most lie at about 66 meV.", "Electrons, at Γ: the conductivity mass is 0.69, and α uses ⟨√m⟩² = 0.66. Summed over the polar modes, α is 2.23, and with a mean phonon of 67 meV the length √(ħ/2mω) is 9.3 Å. The polaron is bound by 154 meV, and its mass is 1.1.", "Holes, at the zone-boundary point k = (0, 0, 1): the conductivity mass is 2.6, and α uses ⟨√m⟩² = 1.9. Summed over the polar modes, α is 3.75, and with a mean phonon of 67 meV the length √(ħ/2mω) is 5.5 Å. The polaron is bound by 264 meV, and its mass is 6.2. So heavy a carrier, with so short a length, may really be a small polaron, which this model doesn't describe.", "Each band within 0.12 eV of an edge is calculated out to 0.4 Å⁻¹ from it, and interpolated smoothly between the calculated directions. The conductivity mass is from the carriers' mean squared speed in those bands, by Boltzmann's weights. Their kT is set to two fifths of the phonons' energy, so that a parabolic band's current would be carried at that energy.", "For the coupling and the range of masses, a band is taken as a parabola in each direction, which understates α and the polaron's mass where it flattens further out. Where it doesn't reach the phonons' energy, the parabola is fitted where it comes nearest to that, and is rough. In the coupling, a split-off band counts by its Boltzmann factor at 300 K, or is left out if it's over 0.04 eV away and flat in some direction. A polaron's mass is the conductivity mass times the factor that Feynman's whole solution gives for the ellipsoid that best fits its band."]}, "run_times": {"this_property": ["r²SCAN DFPT Γ-point phonons, permittivity and Born charges with their ground state (40 atoms, 16 k-points, further k-points of its own for the field's response): 2.8 min on 16 vCPUs (AMD EPYC).", "r²SCAN single point with band energies, 2 runs (40 atoms, 16 k-points, bands at 56 k-points): 60 to 65 s each on 16 vCPUs (AMD EPYC).", "Together these used 78 vCPU-minutes."]}}